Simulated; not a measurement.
{"formula": "TaCoRuIn", "space_group": "F-43m", "property": "magnetocrystalline anisotropy and orbital moments", "method": {"name": "r²SCAN with spin–orbit coupling, in the projected form, by second variation, summed by tetrahedra", "program": "dft", "known_error": "On 20 ferromagnetic metals in our tests, given their measured structures and orders, it had the measured easy direction for 16 and the anisotropy constant within a factor of two for 10, but another order can reverse its sign. r²SCAN has no unique form for spins that can tilt. On 60 random magnets with small cells, in the DFT code but with smearing, older PAW data and coarser k-meshes, the spin–orbit part in its multicollinear form, which we trust less, differed from the projected form's by a median of 21%, and had the other sign for 6. In the projected form, second variation came within 10% of self-consistent runs for 56 of the 58 of those that had both."}, "notes": ["With so heavy an element, second variation can be a third off a self-consistent result.", "The anisotropy is for 0 K, and includes the dipolar energy. We haven't tested the orbital moments against measurements.", "The remaining notes are on the crystal's structure and ground state.", "r²SCAN puts the magnetic metals Cr, Fe and Co too low in energy beside many of their compounds, so one that has been made can seem unstable, most of all where that element is among its competing phases.", "r²SCAN can give a metal moments that are too large, or that the real one lacks, and can choose the wrong order."], "values": {"anisotropy_constant_MJ_per_m3": -0.54, "anisotropy_energy_meV_per_magnetic_atom": -0.2, "easy_plane_at_right_angles_to": "c", "direction_is_clear_of_the_k_point_error": true, "orbital_moments_μB": {"spins along c": {"Co": 0.076, "Ru": 0.014}, "spins along a": {"Co": 0.071, "Ru": 0.008}}}, "structure": {"cell": {"a": 6.257}, "sites": [["Ta", "4a", 0, 0, 0], ["Co", "4c", 0.25, 0.25, 0.25], ["Ru", "4d", 0.75, 0.75, 0.75], ["In", "4b", 0.5, 0.5, 0.5]], "relaxed_in": "r²SCAN", "starting_structure": "a calculated one from the Open Quantum Materials Database"}, "ground_state": {"method": "r²SCAN", "program": "dft", "energy_above_hull_meV_per_atom": 58, "magnetic_order": "antiferromagnetic"}, "notes_on_the_results": {"notes": ["In the calculated order, spins are opposed in 2/3 of the Co–Co pairs at 4.42 Å and in none at 6.26 Å. The real crystal's pattern can be another.", "Spin–orbit coupling is added to the collinear state by second variation. In r²SCAN the spin moments within atomic spheres are Co ±1.50, Ru ±0.20 μB.", "The spins lie in the plane at right angles to c. Along c they cost 0.204 meV per magnetic atom more, so K = −0.54 MJ/m³, to within about 0.04 from the k-points and how they are summed. The order has less symmetry than the crystal, and this is for the domain whose spins are reversed by the shortest step along [011] and kept by that along [110].", "In meV per magnetic atom, the energy along a less that along c is made of −0.185 from spin–orbit coupling in second variation with smearing, −0.010 from removing the smearing and −0.009 from the dipolar fields between the atoms (without a sample's shape). Half the change in each element's spin–orbit energy is Ta −0.025, Co +0.015, Ru −0.219, In +0.095. That splits what two elements cause together equally between them, and would add up to the first part if second order were exact.", "Orbital moments are means over a site's atoms, projected on orthogonalised (Löwdin) atomic orbitals, in second variation, and positive where parallel to the atom's spin.", "The dipolar part is summed over the spin density of the run without spin–orbit coupling. It leaves out each atom's field on itself, taking an atom to be all the points that lie nearest to it.", "In its projected form, r²SCAN sees the spin density only along the direction that is being tested, so a tilt of the spins away from that direction has no exchange field.", "The finest k-mesh has 3,456 points. The directions' energies are summed on it by tetrahedra, which have no smearing but converge more slowly with the k-mesh. The density, the spin and orbital moments and the elements' shares have a Gaussian smearing of 0.1 eV. The PAW data and the cutoff, of 561 eV, are the defaults of the DFT code."]}, "run_times": {"this_property": ["r²SCAN single point (8 atoms, 432 k-points, spin-polarised): 43 s on 4 vCPUs (Intel Xeon).", "NumPy and SciPy, dipolar sum over the spin density: 5 s on 4 vCPUs (Intel Xeon).", "r²SCAN single point with force-theorem magnetic anisotropy, continued from the converged state (8 atoms, 432 k-points, 3,456-point k-mesh for the non-self-consistent bands, spin-polarised): 6.7 min on 4 vCPUs (Intel Xeon).", "Together these used 30 vCPU-minutes."]}}